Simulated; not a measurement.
{"formula": "TiHSeCl", "space_group": "R3m", "property": "effective masses", "method": {"name": "r²SCAN+rVV10 without spin–orbit coupling or phonons, as the bare bands' conductivity masses, averaged over each edge's carriers at 300 K", "program": "The DFT code and BoltzTraP2 26.3.1", "known_error": "In our tests against HSE06 with spin–orbit coupling, r²SCAN's mean masses were 8% off for the electrons of 12 semiconductors and 13% off for the holes of nine, which were mostly too light."}, "notes": ["A carrier's mass is the harmonic mean over directions.", "The distance to the next band is the least at one k-point, among the states within 0.1 eV of the edge.", "Coordinates of k are in the reciprocal axes of the conventional cell.", "The remaining notes are on the crystal's structure and ground state.", "The gap in r²SCAN+rVV10 is typically 20 to 30% too narrow, by our tests."], "structure": {"cell": {"a": 3.324, "c": 19.735}, "sites": [["Ti", "3a", 0, 0, 0], ["H", "3a", 0, 0, 0.3321], ["Se", "3a", 0, 0, 0.5804], ["Cl", "3a", 0, 0, 0.7516]], "relaxed_in": "r²SCAN+rVV10", "starting_structure": "a calculated one from the Alexandria database"}, "values": {"electron_mass_mₑ": 1.6, "electron_masses_by_direction_mₑ": {"in the ab plane": 1.9, "along c": 1.2}, "electron_density_of_states_mass_mₑ": 5.3, "effective_density_of_conduction_states_at_300_K_per_cm3": 3.1e+20, "conduction_bottom_at": "near k = (0.15, 0.15, 0)", "distance_to_the_next_conduction_band_eV": 0.19, "hole_mass_mₑ": 0.89, "hole_masses_by_direction_mₑ": {"in the ab plane": 0.74, "along c": 1.5}, "hole_density_of_states_mass_mₑ": 3.3, "effective_density_of_valence_states_at_300_K_per_cm3": 1.5e+20, "valence_top_at": "near k = (0.05, 0.05, 1.5)", "distance_to_the_next_valence_band_eV": 0.54}, "ground_state": {"method": "r²SCAN+rVV10", "program": "dft", "energy_above_hull_meV_per_atom": 21, "magnetic_order": "none"}, "run_times": {"this_property": ["r²SCAN+rVV10 single point with band energies, 6 runs (4 atoms, 196 k-points): from 7 s (bands at 2 k-points) to 20 s (bands at 320 k-points) on 4 vCPUs (Intel Xeon), summing to 83 s.", "BoltzTraP2, band interpolation and Boltzmann transport (4 atoms, 3 bands, 599 irreducible k-points): 15 s on 4 vCPUs (AMD EPYC).", "Together these used 6.5 vCPU-minutes."]}}